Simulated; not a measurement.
{"formula": "Ag15AuIn4", "space_group": "P4/mmm", "property": "relaxed structure and formation energy", "method": {"name": "r²SCAN", "program": "dft", "known_error": "On alloys and other crystals with few anions or none in our tests, it missed measured formation enthalpies by 0.05 eV per atom and volumes by 1.5% on average. Its competing phases and elements may have used any of our builds. Put on one zero, their energies agreed within 0.13 meV per atom in nine of ten, but about one magnetic run in fifty ended in another state."}, "notes": ["A learned potential took the relaxation's first steps, and DFT finished it. No distortion of lower symmetry was looked for, except any that an order of spins or orbitals brings, so the crystal may be unstable against one.", "The values with spin–orbit coupling rest on a further run, with no atom moved. All the others leave it out.", "The hull is built from a list of measured and predicted phases of these elements, in the same method. Most of those were relaxed by a learned potential and then loosely by DFT, which in a few left the potential's cell as it was.", "In our tests the cohesive energies of 22 transition metals missed by 0.4 eV per atom on average, and a compound carries its elements' errors in proportion.", "The states at the Fermi level are averaged over about 0.1 eV.", "A label such as Ag1 counts that element's sites, in the structure's order.", "The formation energy is relative to fcc Ag, fcc Au and tetragonal In.", "Our list of phases has no other structure of this formula, so none was compared."], "structure": {"cell": {"a": 4.174, "c": 20.84}, "sites": [["Ag", "1a", 0, 0, 0], ["Ag", "2e", 0, 0.5, 0.5], ["Ag", "2g", 0, 0, 0.1972], ["Ag", "2g", 0, 0, 0.3988], ["Ag", "4i", 0, 0.5, 0.0965], ["Ag", "4i", 0, 0.5, 0.2976], ["Au", "1c", 0.5, 0.5, 0], ["In", "2h", 0.5, 0.5, 0.1959], ["In", "2h", 0.5, 0.5, 0.3987]], "relaxed_in": "r²SCAN", "before_relaxation": {"source": "a calculated one from the Alexandria database", "space_group": "P4/mmm", "cell": {"a": 4.264, "c": 20.611}, "sites": [["Ag", "1a", 0, 0, 0], ["Ag", "2e", 0, 0.5, 0.5], ["Ag", "2g", 0, 0, 0.1979], ["Ag", "2g", 0, 0, 0.3989], ["Ag", "4i", 0, 0.5, 0.0967], ["Ag", "4i", 0, 0.5, 0.2978], ["Au", "1c", 0.5, 0.5, 0], ["In", "2h", 0.5, 0.5, 0.1958], ["In", "2h", 0.5, 0.5, 0.3987]]}}, "values": {"formation_energy_eV_per_atom": -0.045, "energy_above_hull_meV_per_atom": 27, "cohesive_energy_eV_per_atom": 2.85, "band_gap_eV": 0.0, "states_at_fermi_level_per_eV_per_atom": 0.29, "unenhanced_sommerfeld_coefficient_mJ_per_K2_per_mol_of_atoms": 0.69, "density_g_per_cm3": 10.4, "volume_Å3_per_atom": 18.15, "magnetic_order": "none", "formation_energy_with_spin_orbit_eV_per_atom": -0.046, "band_gap_with_spin_orbit_eV": 0.0, "states_at_fermi_level_with_spin_orbit_per_eV_per_atom": 0.29, "dimensions_of_bonding": 3, "is_polar": false, "nearest_neighbours_Å": {"Ag–Ag": 2.9, "Ag–Au": 2.9, "Ag–In": 2.94}, "neighbours": {"Ag1": "8 Ag at 2.90 Å and 4 Au at 2.95 Å [cuboctahedron]", "Ag2, Ag3, Ag4 and Ag6": "8 Ag at 2.95 to 2.97 Å and 4 In at 2.95 to 2.97 Å [cuboctahedron]", "Ag5": "8 Ag (2 at 2.90, 4 at 2.95 and 2 at 2.96 Å), 2 Au at 2.90 Å and 2 In at 2.94 Å [cuboctahedron]", "Au": "12 Ag (8 at 2.90 and 4 at 2.95 Å) [cuboctahedron]", "In1 and In2": "12 Ag at 2.94 to 2.97 Å [cuboctahedron]"}, "lowest_mixture_of_other_formulas": [{"formula": "Ag7In", "space_group": "Fm-3m", "share_of_atoms": 0.8, "formation_energy_eV_per_atom": -0.032, "structure_is_from": "Alexandria"}, {"formula": "AuIn2", "space_group": "Fm-3m", "share_of_atoms": 0.15, "formation_energy_eV_per_atom": -0.312, "structure_is_from": "the Materials Project"}, {"formula": "Ag", "share_of_atoms": 0.05}], "energy_above_that_mixture_meV_per_atom": 27}, "notes_on_the_results": {"notes": ["The relaxed crystal is itself among the listed phases, one from Alexandria.", "No lower state came from starting with parallel spins."]}, "run_times": {"relaxation_and_ground_state": ["The learned potential PET-MAD, first guess at the structure, which DFT may not use (20 atoms): 13 s on 4 vCPUs (Intel Xeon).", "r²SCAN single point, 2 runs (20 atoms): 14 s (98 k-points, light settings) and 17 s (32 k-points, spin-polarised) on 4 vCPUs (Intel Xeon).", "r²SCAN single point, 3 runs (20 atoms): from 9 s (98 k-points, spin-polarised, light settings) to 31 s (576 k-points) on 16 vCPUs, summing to 53 s.", "r²SCAN relaxation (20 atoms, 100 k-points, 4 steps): 13 s on 16 vCPUs (Intel Xeon).", "r²SCAN single point with band energies (20 atoms, 128 k-points, bands at 77 k-points): 25 s on 16 vCPUs (Intel Xeon).", "r²SCAN single point with density of states (20 atoms, 50 k-points, 400-point k-mesh for the density of states): 25 s on 16 vCPUs (Intel Xeon).", "r²SCAN+SOC single point with density of states (20 atoms, 50 k-points, 400-point k-mesh for the density of states): 44 s on 16 vCPUs (Intel Xeon).", "Together these used 46 vCPU-minutes."]}}